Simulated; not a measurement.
{"formula": "BaBi2Ta2O9", "space_group": "I4/mmm", "property": "relaxed structure and formation energy", "method": {"name": "r²SCAN", "program": "dft", "known_error": "On oxides and halides in our tests, it missed measured formation enthalpies by 0.07 eV per atom and volumes by 1% on average. Its competing phases and elements may have used any of our builds. Put on one zero, their energies agreed within 0.13 meV per atom in nine of ten, but about one magnetic run in fifty ended in another state."}, "notes": ["A learned potential took the relaxation's first steps, and DFT finished it. No distortion of lower symmetry was looked for, except any that an order of spins or orbitals brings, so the crystal may be unstable against one.", "The values with spin–orbit coupling rest on a further run, with no atom moved. All the others leave it out. In our tests on four compounds of Pb, formation energies lay 0.12 eV per atom below measured enthalpies on average without the coupling, and 0.03 below with it.", "The hull is built from a list of measured and predicted phases of these elements, in the same method. Most of those were relaxed by a learned potential and then loosely by DFT, which in a few left the potential's cell as it was.", "In our tests the cohesive energies of 22 transition metals missed by 0.4 eV per atom on average, and a compound carries its elements' errors in proportion.", "Without spin–orbit coupling, which lowers free atoms of Tl, Pb, Bi and Po, the cohesive energy is too high.", "A label such as O1 counts that element's sites, in the structure's order.", "The formation energy is relative to bcc Ba, rhombohedral Bi, bcc Ta and O₂ molecules.", "A real form can lie above another if it is made at high pressure or temperature. DFT can also misrank two forms, as r²SCAN puts rutile above anatase, and hcp Co above bcc.", "With spin–orbit coupling a gap in r²SCAN is usually too narrow, so it needn't be nearer the real one than the gap without."], "values": {"formation_energy_eV_per_atom": -2.557, "energy_above_hull_meV_per_atom": 17, "cohesive_energy_eV_per_atom": 5.99, "band_gap_eV": 2.62, "gap_is_direct": false, "least_direct_gap_eV": 2.96, "density_g_per_cm3": 9.18, "volume_Å3_per_atom": 13.71, "magnetic_order": "none", "formation_energy_with_spin_orbit_eV_per_atom": -2.487, "band_gap_with_spin_orbit_eV": 2.16, "least_direct_gap_with_spin_orbit_eV": 2.44, "dimensions_of_bonding": 3, "is_polar": false, "nearest_neighbours_Å": {"Ta–O": 1.87, "Bi–O": 2.31, "Ba–O": 2.78}, "neighbours": {"Ba": "12 O (4 at 2.78 and 8 at 2.82 Å) [BaO₁₂ cuboctahedron]", "Bi": "8 O (4 at 2.31 and 4 at 2.93 Å) [1 more O at 3.33 Å]", "Ta": "6 O (1 at 1.87, 4 at 1.98 and 1 at 2.20 Å) [TaO₆ octahedron, uneven bonds, angles 85 to 95°]", "O1": "2 Ta at 2.20 Å (180° apart) and 4 Ba at 2.78 Å", "O2": "4 Bi at 2.31 Å", "O3": "1 Ta at 1.87 Å and 4 Bi at 2.93 Å", "O4": "2 Ta at 1.98 Å (169° apart) and 2 Ba at 2.82 Å"}, "shortest_distances_of_other_pairs_Å": {"Ba–Ta": 3.55, "Bi–Bi": 3.68, "Bi–Ta": 3.94, "Ba–Ba": 3.94, "Ta–Ta": 3.94}, "lowest_mixture_of_other_formulas": [{"formula": "Bi3TaO7", "space_group": "P-1", "share_of_atoms": 0.524, "formation_energy_eV_per_atom": -1.916, "structure_is_by_analogy": true}, {"formula": "BaTa2O6", "space_group": "Pbam", "share_of_atoms": 0.286, "formation_energy_eV_per_atom": -3.283, "structure_is_by_analogy": true}, {"formula": "Ba5Ta4O15", "space_group": "P-3m1", "share_of_atoms": 0.191, "formation_energy_eV_per_atom": -3.315, "structure_is_from": "the Materials Project"}], "energy_above_that_mixture_meV_per_atom": 16}, "measured": ["Measured: volume 14.09 Å³/atom (diffraction)."], "structure": {"cell": {"a": 3.936, "c": 24.772}, "sites": [["Ba", "2a", 0, 0, 0], ["Bi", "4e", 0, 0, 0.2013], ["Ta", "4e", 0, 0, 0.411], ["O", "2b", 0, 0, 0.5], ["O", "4d", 0, 0.5, 0.25], ["O", "4e", 0, 0, 0.3357], ["O", "8g", 0, 0.5, 0.0816]], "relaxed_in": "r²SCAN", "before_relaxation": {"source": "a calculated one from the Materials Project", "space_group": "I4/mmm", "cell": {"a": 3.969, "c": 25.264}, "sites": [["Ba", "2a", 0, 0, 0], ["Bi", "4e", 0, 0, 0.2013], ["Ta", "4e", 0, 0, 0.412], ["O", "2b", 0, 0, 0.5], ["O", "4d", 0, 0.5, 0.25], ["O", "4e", 0, 0, 0.3372], ["O", "8g", 0, 0.5, 0.0808]]}}, "notes_on_the_results": {"notes": ["Through its 12 O, Ba shares faces with 4 Ba and 8 Ta, and corners with 4 Ba. Through its 8 O, Bi shares faces with 4 Bi, edges with 4 Bi, and corners with 4 Bi and 4 Ta. Through its 6 O, Ta shares faces with 4 Ba, and corners with 4 Bi and 5 Ta (Ta–O–Ta 169 to 180°).", "The strongest bonds, judged by their lengths, form layers, but the longer bonds between those, of which the shortest is Bi–O at 2.93 Å, add up to enough for the network to count as three-dimensional. They wouldn't if all were about 0.1 Å longer, so calling it three-dimensional says little about how firmly the layers hold.", "The crystal lies 17 meV per atom above another structure of this formula, one built by analogy with a form of BaBi₂Nb₂O₉, in space group Cmc2_1. That structure has a formation energy of −2.575 eV per atom and 14.2 Å³ per atom, and is listed with 28 atoms in its primitive cell. On its own mesh of k-points, that structure's gap is 2.9 eV in r²SCAN.", "The relaxed crystal is itself among the listed phases, one from the Materials Project, and the Materials Project or the COD lists a sample in its space group.", "No moments survive from a start with parallel spins.", "The band gap is indirect, from the zone-boundary point k = (0.5, 0.5, 0) to the zone-boundary point k = (0, 0, 1). The least direct gap lies at the zone-boundary point k = (0, 0, 1). Here k is in the reciprocal axes of the conventional cell.", "Without spin–orbit coupling, a wide gap in r²SCAN of an oxide of Bi is typically within about 10% of the measured edge of absorption."]}, "run_times": {"relaxation_and_ground_state": ["r²SCAN single point, 2 runs (14 atoms, 49 k-points): 5 s (spin-polarised) and 5 s on 4 vCPUs.", "r²SCAN relaxation, 2 runs (14 atoms): 13 s (49 k-points, 8 steps) and 19 s (200 k-points, 2 steps) on 4 vCPUs (Intel Xeon).", "r²SCAN single point with band energies, 2 runs (14 atoms, 49 k-points): 6 s (bands at 44 k-points) and 8 s (bands at 11 k-points) on 4 vCPUs (AMD EPYC 9R45).", "r²SCAN+SOC single point with band energies, 2 runs (14 atoms, 49 k-points): 16 s (bands at 9 k-points) and 37 s (with a search for the band edges over many further k-points) on 4 vCPUs (Intel Xeon 6975P-C).", "Together these used 7.3 vCPU-minutes."]}}